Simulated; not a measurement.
{"formula": "SiC", "space_group": "R3m", "property": "surface energy and band edges", "of": {"face": "(0 0 0 1)", "terminations": ["C, with Si at 0.62 Å beneath it as cut", "Si, with C at 0.63 Å beneath it as cut"]}, "method": {"name": "r²SCAN on a slab", "program": "dft"}, "notes": ["The cut breaks 12.2 Si–C (1.89 Å) bonds per nm², for the two new faces together.", "The slab's two sides differ, so its energy and stress are their means, and any pair of numbers is in the order of the terminations.", "The slab is bare and stoichiometric. A learned potential (PET-OMat) chose its cut.", "The remaining notes are on the crystal's structure and ground state.", "The gap in r²SCAN is typically 20 to 30% too narrow, by our tests."], "caution": "Some of these results are doubtful; see the notes after them.", "values": {"mean_surface_energy_J_per_m2": null, "ionisation_energy_eV": null, "electron_affinity_eV": null}, "structure": {"cell": {"a": 3.079, "c": 143.503}, "sites": [["Si", "3a", 0, 0, 0], ["Si", "3a", 0, 0, 0.0351], ["Si", "3a", 0, 0, 0.0877], ["Si", "3a", 0, 0, 0.1404], ["Si", "3a", 0, 0, 0.193], ["Si", "3a", 0, 0, 0.2456], ["Si", "3a", 0, 0, 0.2983], ["Si", "3a", 0, 0, 0.3509], ["Si", "3a", 0, 0, 0.4035], ["Si", "3a", 0, 0, 0.4386], ["Si", "3a", 0, 0, 0.5088], ["Si", "3a", 0, 0, 0.5439], ["Si", "3a", 0, 0, 0.614], ["Si", "3a", 0, 0, 0.6491], ["Si", "3a", 0, 0, 0.7193], ["Si", "3a", 0, 0, 0.7895], ["Si", "3a", 0, 0, 0.8246], ["Si", "3a", 0, 0, 0.8947], ["Si", "3a", 0, 0, 0.9298], ["C", "3a", 0, 0, 0.0132], ["C", "3a", 0, 0, 0.0483], ["C", "3a", 0, 0, 0.1009], ["C", "3a", 0, 0, 0.1535], ["C", "3a", 0, 0, 0.2062], ["C", "3a", 0, 0, 0.2588], ["C", "3a", 0, 0, 0.3115], ["C", "3a", 0, 0, 0.3641], ["C", "3a", 0, 0, 0.4167], ["C", "3a", 0, 0, 0.4518], ["C", "3a", 0, 0, 0.5219], ["C", "3a", 0, 0, 0.557], ["C", "3a", 0, 0, 0.6272], ["C", "3a", 0, 0, 0.6623], ["C", "3a", 0, 0, 0.7325], ["C", "3a", 0, 0, 0.8026], ["C", "3a", 0, 0, 0.8377], ["C", "3a", 0, 0, 0.9079], ["C", "3a", 0, 0, 0.943]], "relaxed_in": "r²SCAN", "starting_structure": "a calculated one from the Materials Project", "slab": {"atoms": 76, "thickness_A": 95.7, "surface_cell": {"a": 3.08, "b": 3.08, "gamma": 120.0}}}, "ground_state": {"method": "r²SCAN", "program": "dft", "energy_above_hull_meV_per_atom": 0, "magnetic_order": "none"}, "notes_on_the_results": {"notes": ["As cut, the slab has an electric field inside, from a polar cut or from charge that passes between its sides, and it wasn't relaxed. Another termination of this face needn't have one. Such a field tilts a slab's levels, and makes its energy depend on its thickness. So its figures are unreliable, and none is given as a value."], "on_the_method": {"known_error": "None applies, since it gives no value."}}, "run_times": {"this_property": ["The learned potential PET-OMat, first guess at the structure, which DFT may not use (38 atoms): 11 s on 4 vCPUs (Intel Xeon).", "The learned potential PET-OMat, screening and relaxations of candidate slabs, 7 runs: from 7 s (at most 128 atoms) to 4.9 min (at most 200 atoms, 9 faces) on 16 vCPUs, summing to 12 min.", "r²SCAN single point, 31 runs: from 23 s (76 atoms, 49 k-points, cell with vacuum) to 21 min (228 atoms, 36 k-points, cell with vacuum) on 16 vCPUs, summing to 3.5 h.", "r²SCAN single point, 4 runs (38 atoms): from 32 s (49 k-points) to 1.7 min (70 k-points) on 4 vCPUs (Intel Xeon), summing to 4.3 min.", "r²SCAN relaxation in a fixed cell, 15 runs (cell with vacuum): from 2.0 min (152 atoms, 6 k-points, 9 steps) to 12 min (228 atoms, 12 k-points, 7 steps) on 16 vCPUs, summing to 99 min.", "HSE06 single point with band energies (38 atoms, 64 k-points, bands at 1 k-point): 45 s on 16 vCPUs (Intel Xeon).", "r²SCAN single point with band energies, 2 runs (38 atoms, bands at 1 k-point): 20 s (49 k-points) and 23 s (64 k-points) on 4 vCPUs (Intel Xeon).", "HSE06 single point, 4 runs (152 atoms, 7 k-points, cell with vacuum): 11 to 25 min each on 16 vCPUs, summing to 79 min.", "HSE06 single point (152 atoms, 7 k-points, cell with vacuum): 7.4 min on 32 vCPUs (AMD EPYC).", "Together these used 112 vCPU-hours.", "These runs were for 6 cuts of its faces together."]}}